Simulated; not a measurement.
{"formula": "Ag(XeF2)2(PF6)", "space_group": "I4/mcm", "property": "lattice thermal conductivity", "of": {"temperature_K": 600}, "method": {"name": "the phonons' Boltzmann equation with three-phonon, four-phonon and isotope scattering, and wave-like tunnelling between branches, on forces from r²SCAN+rVV10", "program": "The DFT code, phono3py 4.13 and FourPhonon 1.3, with our own scripts for the force constants", "known_error": "In our tests near 300 K, some in PBEsol, crystals that were too anharmonic for this method or had imaginary modes came out at 0.3 to 4 times the measured value."}, "notes": ["An element's sites are numbered in the order in which the structure lists them.", "Wavevectors q are in the reciprocal axes of the conventional cell.", "The values leave out spin–orbit coupling.", "The remaining notes are on the crystal's structure and ground state.", "A measured crystal that otherwise matches it is reported with a distortion to a lower symmetry, which the calculated one lacks.", "r²SCAN+rVV10 puts Cu's and Ag's filled d levels too high, so such a compound's gap is typically 1 to 2 eV too narrow, and can close."], "caution": "Some of these results are doubtful; see the notes after them.", "values": {"conductivity_W_per_m_K": null}, "structure": {"cell": {"a": 8.211, "c": 12.675}, "sites": [["Ag", "4d", 0, 0.5, 0], ["P", "4c", 0, 0, 0], ["Xe", "8e", 0.25, 0.25, 0.25], ["F", "8f", 0, 0, 0.1276], ["F", "16k", 0.0838, 0.1786, 0], ["F", "16l", 0.116, 0.616, 0.1464]], "relaxed_in": "r²SCAN+rVV10", "starting_structure": "a measured one from the Crystallography Open Database"}, "ground_state": {"method": "r²SCAN+rVV10", "program": "dft", "energy_above_hull_meV_per_atom": 0, "magnetic_order": "none"}, "notes_on_the_results": {"notes": ["The conductivity isn't settled, since at 600 K the calculated widths of its phonons are on average 45.3% of their frequencies, counting none as over 100%, and we trust this perturbation theory only up to 8%. Without four-phonon scattering, whose calculated rates are unsure once they are so high, the mean width would be 12.7%. The fitted force constants give no imaginary phonon.", "Much of the heat would pass by tunnelling between modes, which this method overestimates in a crystal of weakly bound layers, chains or molecules. The solution itself came to 0.62 W/(m K), as a mean over directions. That and the figures below may be far off, and count as no values. In our tests, crystals that were too anharmonic mostly came out at 0.4 to 0.9 times their measured conductivities, but CuI at 4 times. The force constants were fitted to the forces in 50 randomly displaced supercells, with Born charges found by perturbation theory with r²SCAN.", "By direction, the solution came to 0.59 W/(m K) in the plane of a and b, and 0.69 along c. The lowest isn't settled, since much of it is tunnelling between modes, which this method overestimates across weakly bound layers or chains.", "The heat capacity is 2.55 MJ/(m³ K). In displacements as large as classical thermal motion's, the cubic forces are 21% of the harmonic ones. The strongest bonds set that figure, which says little of a loosely held atom. Over all the modes, most of which carry little heat, the phonons' widths are on average 45.3% of their frequencies, and would be 12.7% without four-phonon scattering. Four-phonon collisions make 52% of the scattering of those that carry the heat.", "Half of the heat is carried by phonons below 45 cm⁻¹, and nine tenths below 475, in a spectrum that reaches 839 and whose widest gap runs from 563 to 719. Half is carried by free paths of over 0.27 nm, in modes that hold 2.8% of the heat capacity. Half is carried by phonons that are faster than 1.5 km/s, and half by those that live longer than 0.20 ps. These medians follow whichever modes still carry the heat, so more scattering can raise them.", "By frequency, in steps of 100 cm⁻¹ from zero, the shares of the heat are 66, 12, 1, 0, 16 and 2%, with 3% above 600. By branch, counted from the lowest at each wavevector, the first 6 carry 20, 15, 10, 3, 2 and 2%, and the other 78 together 49%.", "These are the 8 modes with the largest shares of the heat on this mesh of 150 wavevectors, each with its number of equivalent wavevectors, its frequency, speed and lifetime, and their joint share: branch 1 at q = (1/5, 0, 0), ×4, 17 cm⁻¹, 2.1 km/s, 1.1 ps, 4.0%; branch 1 at q = (1/5, 0, 1/3), ×8, 15 cm⁻¹, 1.5 km/s, 1.1 ps, 3.9%; branch 3 at q = (0, 0, 1/3), ×2, 30 cm⁻¹, 3.1 km/s, 0.86 ps, 3.7%; branch 2 at q = (1/5, 0, 0), ×4, 17 cm⁻¹, 1.8 km/s, 1.1 ps, 2.8%; branch 2 at q = (1/5, 1/5, 1/3), ×8, 23 cm⁻¹, 1.5 km/s, 0.84 ps, 2.4%; branch 3 at q = (1/5, 0, 0), ×4, 23 cm⁻¹, 2.4 km/s, 0.50 ps, 2.3%; branch 2 at q = (1/5, 0, 1/3), ×8, 22 cm⁻¹, 1.4 km/s, 0.75 ps, 2.3%; branch 1 at q = (2/5, 0, 1/3), ×8, 23 cm⁻¹, 1.7 km/s, 0.57 ps, 1.9%. The modes nearest Γ also stand for the longer waves that the mesh misses, so their shares, and those of the lowest frequencies, depend on the mesh. The four-phonon rates are sampled at random, so the lifetime and share of a mode that is scattered mostly that way can be far off.", "It would be 32% higher without four-phonon scattering, the same with one isotope of each element, and the same by relaxation times, which treat every collision as resisting the flow. Tunnelling between modes gives 91% of it, or 0.57 W/(m K), which is left out of the shares of the heat above. In grains of 100 nm, whose walls scatter every phonon, it is 0.62 W/(m K), or 100% as much. That includes 0.57 W/(m K) of tunnelling, which was calculated again with the walls' scattering added to the modes' widths. Of the heat in those grains, tunnelling aside, half is carried below 45 cm⁻¹ and nine tenths below 475, and the lowest three branches carry 45%. Tunnelling isn't calculated again for the mean values without four-phonon scattering and with one isotope of each element, but is held at 0.57 W/(m K).", "By the fitted force constants, the lowest optical mode at Γ is 23 cm⁻¹, with 41% of its kinetic energy on Xe, 38% on Ag and 19% on F (11% on F3); and the lowest mode of the waves that double the cell, at q = (1/2, 0, 1/2), is 26 cm⁻¹, with 44% of its kinetic energy on Xe, 26% on F (13% on F3) and 26% on Ag. Under 40 cm⁻¹ the fit can be off by tens of cm⁻¹, and can hide a weak instability. A mode can be low because its atoms are heavy, so these shares needn't show which atom is held most loosely.", "At 600 K its phonons are strongly damped. Heat then also shifts their frequencies, which is left out, and can change the value by a third or more.", "A separate calculation of its harmonic spectrum, by frozen waves, found no imaginary mode at its own wavevectors.", "The remaining notes are on the crystal's structure and ground state.", "Its volume ends 6% smaller than in the measured structure from which it began. The calculation leaves out thermal and zero-point expansion.", "The crystal's relaxation began in space group I-4c2 with 28 atoms in the primitive cell, and ended within 0.03 Å of the higher symmetry of space group I4/mcm."]}, "run_times": {"this_property": ["Drawing of randomly displaced supercells: 2 s on 4 vCPUs (AMD EPYC).", "r²SCAN+rVV10 single point, 54 runs: from 7 s (84 atoms, 4 k-points) to 66 s (140 atoms, 4 k-points) on 16 vCPUs, summing to 24 min.", "r²SCAN DFPT permittivity and Born charges with their ground state (28 atoms, 75 k-points, further k-points of its own for the field's response): 2.5 min on 16 vCPUs (Intel Xeon).", "phono3py and FourPhonon, phonon Boltzmann transport with three-phonon scattering and randomly sampled four-phonon processes, after a fit of force constants to given forces (28 atoms, 150 three-phonon q-points): 2.9 min on 16 vCPUs (AMD EPYC).", "Together these used 7.9 vCPU-hours."]}}